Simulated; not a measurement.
{"formula": "SrGaGe", "space_group": "P3m1", "property": "Bader charges", "method": {"name": "r²SCAN, with Bader's analysis of the density", "program": "our DFT code", "known_error": "In our tests on over 100 crystals, our DFT code's and VASP's mean charges of an element differed by 0.01 e in the median, and by about 0.3 e at most, in perchlorates, where our DFT code's match a calculation with all the electrons."}, "notes": ["A Bader charge is not an oxidation state: in a salt it's usually smaller, and in an alloy it also counts how the atoms share the space.", "Our own script averages the atoms' charges, and gives any maximum of the density on a bond between two like atoms of a non-metal or metalloid to those atoms.", "Electrons between the atoms, as in an electride, count as an atom's unless the density has a maximum there."], "caution": "The crystal's structure or ground state is in some doubt; see the notes after the results.", "values": {"mean_charges_e": {"Sr": 1.35, "Ga": -0.36, "Ge": -0.99}, "mean_basin_volumes_Å3": {"Sr": 20.3, "Ga": 24.7, "Ge": 29.8}}, "structure": {"cell": {"a": 4.242, "c": 4.803}, "sites": [["Sr", "1a", 0, 0, 0], ["Ga", "1b", "1/3", "2/3", 0.448], ["Ge", "1c", "2/3", "1/3", 0.5478]], "relaxed_in": "r²SCAN", "starting_structure": "a guess, made by putting other elements into a known structure and scaling its cell"}, "ground_state": {"method": "r²SCAN", "program": "our DFT code", "energy_above_hull_meV_per_atom": 13, "magnetic_order": "none"}, "notes_on_the_results": {"notes": ["The remaining notes are on the crystal's structure and ground state.", "The crystal lies 13 meV per atom above another structure of this formula, one from the Materials Project in space group P6_3/mmc."]}, "run_times": {"this_property": ["Our DFT code, r²SCAN single point with Bader charges (3 atoms, 3,402 k-points): 28 s on 4 vCPUs (AMD EPYC)."]}}